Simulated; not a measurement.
{"material": "amorphous SiO₂/largely crystalline HfO₂ with an oxide layer of 75% Dy and 25% Sr", "family": "dipole layers between amorphous silica and largely crystalline hafnia", "design": {"dopant": "Dy", "codopant": "Sr", "share": 25}, "added_cations_1e14_per_cm2": {"Dy": 5.44, "Sr": 1.81}, "method": "Learned potentials made this structure. NEP89 quenched the two films, and PET-MAD relaxed them, and then, with every mass set to 25 u, melted the middle of the stack at 5000 K, held it at 3200 K for 4.5 ps, cooled it to 1400 K in 9 ps and then to 100 K, and relaxed it. r²SCAN in our DFT code at 500 eV (PAW, Γ point, dipole correction) then relaxed it for up to 12 steps, towards 0.12 eV/Å. Atoms tagged 0 stayed where the potentials put them, and those tagged 2 moved as one body. The undoped stacks' and crystalline oxides' values were calculated beforehand in our DFT code, with the same PAW files. A threshold shift is the vacuum step of a blank, which is the same stack with a layer of HfO₂, less this stack's. The learned potential is poor for open 4f shells, so it melted Y in place of Dy, and only the DFT relaxation tells the two apart. There Dy is trivalent, with its 4f electrons held in the core, so their levels are left out of the gap.", "check_against_measurements": "This method missed its check: for six elements, differences between mean shifts were 0.32 V off, where 0.25 was allowed and predicting no change gives 0.44. That supports a large change's direction, and not its size. The other quantities are unchecked. Measured with Dy alone, in other stacks: about −0.25 V from a 1 nm cap, of which an unknown share reached the interface (Van Elshocht et al., Journal of Vacuum Science and Technology B 27, 209, 2009). Measured with Sr alone, in other stacks: the most negative of five caps of unknown dose (Kirsch et al., Applied Physics Letters, 2008), whose shifts were 0.25 to 0.6 V in size (Sivasubramani et al., VLSI Symposium 2007).", "limits": "There is no silicon channel, gate metal or fixed charge, and the layer was put at the interface by hand. The potentials have no explicit long-range electrostatics. PET-MAD's energies favour large dipoles more than r²SCAN's do, so it probably exaggerates differences between layers. The slab's free faces can set its gap. The melt's height is fixed by an assumed volume for each oxide, which the added thickness mostly repeats.", "note": "This is one small glass. Its step scatters from glass to glass by 0.6 to 1.2 V, depending on the layer, so only the mean of many is a prediction. A state's shares are as our DFT code divides it among the atoms, and another division would give other shares.", "caution": "Some of these results are doubtful; see the notes after them.", "zero_of_the_shifts": "The blank only adds HfO₂ to HfO₂, which should shift nothing, yet its vacuum step lies 0.26 ± 0.05 V from that of the stack with no layer, for an unknown cause. So the zero of these shifts is unsure by about that much, and those from the blank were mostly more negative than the measured ones.", "threshold_shift_of_all_cells_V": {"mean": -0.654, "standard_error": 0.077, "cells": 128, "mean_from_the_stack_with_no_layer": -0.39}, "r2SCAN": {"vacuum_step_hafnia_less_silica_eV": -0.961, "slab_gap_eV": 4.493, "highest_filled_state_shares": {"O": 0.95, "Si": 0.0, "Hf": 0.05, "Dy": 0.0, "Sr": 0.0}, "lowest_empty_state_shares": {"O": 0.4, "Si": 0.0, "Hf": 0.6, "Dy": 0.0, "Sr": 0.0}, "threshold_shift_V": 0.045, "largest_force_left_eV_per_angstrom": 0.215, "dopants": {"Dy": {"effective_coordination_number": 4.89, "oxygen_bond_angstrom": 2.244, "share_of_its_oxygens_on_Si": 0.59, "share_of_its_oxygens_on_Hf": 0.41}, "Sr": {"effective_coordination_number": 7.07, "oxygen_bond_angstrom": 2.646, "share_of_its_oxygens_on_Si": 0.21, "share_of_its_oxygens_on_Hf": 0.71}}, "Si_O_Si_bridges": 42, "oxygens_on_one_Si": 12, "O_O_bonds": 0}, "structure_from_the_learned_potentials": {"cell_angstrom": [10.5, 10.5, 30.0], "elements": "O O O O O O O O O O Si O O Si O Si O Si Si Si O O Si O Si Si O O O O O O O O O Si Si Si Si O O O O Si Si Si Si O O O O O O Si O Si Si Si O Si Si O O O Si O O O O O O O O O Hf O O Hf O O O O Hf Hf O Hf Hf O O O O O O O Hf Hf Hf O O O Hf O O O O Hf O O O O O Hf Hf O O O O Hf O O O Hf Hf O O Hf Hf O O O Hf O Hf O O Hf Hf O Hf O Hf O O O O Dy O Dy O Dy O O O O Sr Sr O O Dy O Dy Dy O", "tags": "1111110101100110011011001100011111101000000011001010110101000101010000002122121222221111211211111221122111122212122222112121221122222111112122111111111111111111111", "positions_angstrom": [[9.475, 8.138, 13.372], [0.533, 9.464, 15.176], [8.289, 0.673, 11.473], [0.092, 10.18, 11.208], [0.748, 4.939, 10.715], [0.217, 5.784, 13.234], [4.453, 9.65, 7.145], [9.134, 0.274, 14.004], [8.537, 1.467, 6.696], [9.07, 6.488, 11.3], [9.548, 9.258, 14.565], [7.376, 3.233, 5.383], [0.946, 4.693, 7.385], [3.183, 2.578, 12.751], [2.485, 9.73, 10.519], [6.876, 3.673, 9.306], [5.668, 2.308, 6.908], [3.801, 10.22, 11.384], [9.719, 0.97, 10.625], [7.638, 4.477, 6.424], [7.116, 4.425, 10.709], [6.978, 2.077, 9.72], [7.037, 1.801, 6.168], [3.736, 7.984, 9.204], [2.115, 4.199, 10.235], [0.975, 9.067, 10.459], [4.227, 7.091, 6.797], [0.634, 2.072, 6.976], [2.06, 8.692, 7.278], [5.887, 7.193, 13.48], [2.905, 3.579, 11.492], [3.132, 5.341, 9.549], [6.516, 0.733, 13.6], [10.26, 2.315, 11.315], [5.341, 5.41, 15.38], [10.15, 5.696, 7.409], [4.961, 6.916, 14.873], [1.544, 3.213, 7.714], [5.978, 0.838, 9.555], [6.539, 0.26, 5.791], [0.088, 8.867, 9.11], [5.784, 6.479, 8.774], [7.687, 3.846, 7.922], [4.573, 2.698, 8.034], [4.491, 7.462, 12.62], [4.331, 6.502, 9.652], [0.469, 8.68, 7.528], [9.09, 5.178, 6.283], [4.64, 6.582, 11.26], [5.279, 3.87, 8.949], [5.303, 10.457, 10.761], [10.352, 9.984, 6.753], [3.37, 1.021, 12.259], [7.975, 1.074, 13.047], [9.738, 0.863, 8.883], [9.396, 6.596, 12.893], [5.798, 6.813, 7.166], [10.329, 6.238, 10.323], [4.536, 1.378, 8.99], [9.944, 0.983, 7.283], [3.575, 8.362, 7.615], [4.565, 3.028, 13.508], [6.461, 5.6, 6.337], [3.588, 6.918, 13.899], [6.073, 9.755, 7.008], [1.818, 2.596, 13.677], [9.519, 5.755, 8.902], [6.605, 8.215, 6.856], [3.15, 3.108, 7.373], [6.627, 10.364, 8.424], [1.504, 2.949, 9.302], [10.481, 7.232, 7.011], [4.71, 1.278, 22.8], [8.231, 5.011, 18.917], [1.207, 7.999, 24.189], [1.205, 9.253, 22.606], [4.956, 5.313, 18.726], [6.456, 5.414, 23.089], [3.176, 0.48, 15.864], [1.21, 6.528, 22.801], [6.456, 4.04, 24.559], [8.204, 9.255, 22.606], [9.957, 5.416, 23.089], [4.709, 2.747, 24.191], [8.157, 10.242, 18.604], [1.41, 3.788, 20.514], [10.001, 0.966, 18.751], [9.942, 4.848, 20.92], [8.207, 6.53, 22.799], [8.388, 2.272, 19.106], [0.901, 4.65, 18.778], [1.21, 4.002, 22.609], [6.507, 5.301, 20.936], [0.729, 7.424, 20.164], [1.161, 4.744, 16.786], [1.449, 9.222, 20.341], [4.656, 9.607, 20.299], [2.959, 1.6, 24.617], [2.957, 4.041, 24.567], [3.193, 8.601, 19.375], [8.018, 3.762, 20.432], [9.952, 1.601, 24.616], [2.959, 6.851, 24.617], [4.975, 0.459, 18.883], [6.156, 2.901, 20.044], [4.297, 4.609, 16.916], [10.42, 6.496, 17.279], [6.456, 9.291, 24.564], [8.208, 1.283, 22.79], [4.707, 6.53, 22.798], [2.954, 0.039, 21.007], [9.955, 0.165, 23.09], [4.61, 4.214, 20.48], [6.456, 6.849, 24.616], [9.957, 6.851, 24.615], [4.713, 9.254, 22.604], [4.704, 4.003, 22.608], [2.957, 0.165, 23.089], [7.214, 6.761, 17.236], [0.585, 2.091, 19.974], [1.206, 1.278, 22.806], [6.714, 6.44, 19.114], [4.709, 7.999, 24.189], [0.978, 10.013, 18.583], [2.957, 9.292, 24.558], [8.207, 2.749, 24.185], [6.495, 1.615, 18.332], [6.514, 10.409, 21.016], [8.207, 4.007, 22.603], [6.462, 1.598, 24.614], [8.206, 8.0, 24.19], [9.956, 4.043, 24.56], [6.459, 0.162, 23.088], [2.924, 5.228, 21.038], [0.294, 1.654, 17.091], [10.038, 6.21, 19.283], [8.095, 9.323, 20.418], [8.452, 7.417, 19.89], [1.207, 2.751, 24.193], [6.12, 8.358, 19.356], [2.958, 5.413, 23.094], [9.952, 9.292, 24.561], [9.9, 10.212, 20.787], [2.695, 3.398, 16.701], [8.18, 2.742, 13.257], [5.105, 1.342, 15.134], [2.757, 5.972, 16.655], [8.794, 6.191, 15.857], [0.924, 7.44, 10.779], [1.223, 1.047, 15.253], [6.55, 0.591, 16.579], [4.998, 8.088, 15.967], [5.402, 2.861, 17.115], [8.549, 8.57, 15.671], [2.41, 8.414, 16.829], [2.768, 1.378, 18.24], [8.195, 5.722, 13.656], [10.216, 4.365, 15.502], [6.849, 8.991, 16.997], [4.074, 8.98, 12.392], [6.659, 4.335, 12.762], [10.358, 3.654, 13.07], [3.204, 2.996, 19.88]]}, "structure_after_r2SCAN": {"cell_angstrom": [10.5, 10.5, 30.0], "elements": "O O O O O O O O O O Si O O Si O Si O Si Si Si O O Si O Si Si O O O O O O O O O Si Si Si Si O O O O Si Si Si Si O O O O O O Si O Si Si Si O Si Si O O O Si O O O O O O O O O Hf O O Hf O O O O Hf Hf O Hf Hf O O O O O O O Hf Hf Hf O O O Hf O O O O Hf O O O O O Hf Hf O O O O Hf O O O Hf Hf O O Hf Hf O O O Hf O Hf O O Hf Hf O Hf O Hf O O O O Dy O Dy O Dy O O O O Sr Sr O O Dy O Dy Dy O", "tags": "1111110101100110011011001100011111101000000011001010110101000101010000002122121222221111211211111221122111122212122222112121221122222111112122111111111111111111111", "positions_angstrom": [[8.82, 8.127, 12.854], [0.41, 9.004, 14.479], [8.301, 0.567, 11.31], [0.128, 10.159, 11.235], [0.804, 4.904, 10.811], [-0.249, 5.958, 13.546], [4.453, 9.65, 7.145], [8.924, 0.043, 13.887], [8.537, 1.467, 6.696], [9.009, 6.143, 11.218], [9.322, 8.945, 14.191], [7.376, 3.233, 5.383], [0.946, 4.693, 7.385], [3.092, 2.5, 12.711], [2.459, 9.66, 10.463], [6.876, 3.673, 9.306], [5.668, 2.308, 6.908], [3.766, 10.164, 11.318], [9.741, 0.91, 10.566], [7.638, 4.477, 6.424], [7.056, 4.345, 10.746], [6.979, 2.067, 9.692], [7.037, 1.801, 6.168], [3.736, 7.984, 9.204], [2.162, 4.179, 10.234], [0.948, 9.016, 10.469], [4.227, 7.091, 6.797], [0.634, 2.072, 6.976], [2.06, 8.692, 7.278], [5.829, 7.34, 13.513], [3.014, 3.53, 11.44], [3.124, 5.351, 9.542], [6.397, 0.876, 13.151], [10.276, 2.258, 11.217], [5.403, 4.987, 14.81], [10.15, 5.696, 7.409], [4.926, 6.54, 14.688], [1.544, 3.213, 7.714], [5.978, 0.838, 9.555], [6.539, 0.26, 5.791], [0.088, 8.867, 9.11], [5.784, 6.479, 8.774], [7.687, 3.846, 7.922], [4.573, 2.698, 8.034], [4.489, 7.465, 12.574], [4.341, 6.504, 9.641], [0.469, 8.68, 7.528], [9.09, 5.178, 6.283], [4.688, 6.614, 11.218], [5.279, 3.87, 8.949], [5.263, 10.401, 10.708], [10.352, 9.984, 6.753], [3.292, 0.949, 12.199], [7.966, 0.964, 12.87], [9.738, 0.863, 8.883], [8.937, 6.516, 12.773], [5.798, 6.813, 7.166], [10.327, 6.152, 10.333], [4.536, 1.378, 8.99], [9.944, 0.983, 7.283], [3.575, 8.362, 7.615], [4.394, 2.833, 13.627], [6.461, 5.6, 6.337], [3.556, 6.697, 13.706], [6.073, 9.755, 7.008], [1.668, 2.53, 13.497], [9.519, 5.755, 8.902], [6.605, 8.215, 6.856], [3.15, 3.108, 7.373], [6.627, 10.364, 8.424], [1.504, 2.949, 9.302], [10.481, 7.232, 7.011], [4.832, 0.449, 22.224], [8.37, 4.282, 18.328], [1.33, 7.17, 23.614], [1.327, 8.424, 22.031], [5.065, 4.517, 18.12], [6.578, 4.585, 22.514], [3.057, -0.161, 15.309], [1.332, 5.698, 22.226], [6.578, 3.211, 23.984], [8.326, 8.426, 22.031], [10.079, 4.587, 22.514], [4.831, 1.918, 23.616], [8.177, 9.562, 18.1], [1.553, 2.959, 19.958], [10.087, 0.19, 18.202], [10.054, 4.038, 20.366], [8.329, 5.701, 22.224], [8.527, 1.564, 18.493], [1.029, 3.881, 18.266], [1.333, 3.173, 22.034], [6.628, 4.492, 20.356], [0.834, 6.642, 19.753], [1.304, 4.003, 16.305], [1.563, 8.437, 19.781], [4.757, 8.827, 19.739], [3.081, 0.771, 24.042], [3.079, 3.212, 23.992], [3.277, 7.81, 18.866], [8.147, 3.014, 19.84], [10.075, 0.772, 24.041], [3.081, 6.022, 24.042], [5.134, -0.374, 18.264], [6.281, 2.111, 19.451], [4.415, 3.901, 16.28], [10.689, 5.872, 16.864], [6.579, 8.462, 23.989], [8.33, 0.454, 22.215], [4.83, 5.701, 22.222], [3.062, -0.724, 20.432], [10.077, -0.664, 22.515], [4.728, 3.416, 19.883], [6.578, 6.02, 24.041], [10.079, 6.022, 24.04], [4.836, 8.425, 22.029], [4.827, 3.173, 22.033], [3.079, -0.664, 22.514], [7.23, 6.104, 16.694], [0.72, 1.272, 19.403], [1.328, 0.449, 22.231], [6.819, 5.664, 18.538], [4.831, 7.17, 23.614], [1.024, 9.195, 18.008], [3.08, 8.463, 23.983], [8.329, 1.92, 23.61], [6.639, 0.876, 17.763], [6.615, 9.634, 20.462], [8.33, 3.178, 22.028], [6.584, 0.769, 24.038], [8.329, 7.17, 23.615], [10.078, 3.214, 23.985], [6.582, -0.667, 22.513], [3.052, 4.415, 20.459], [0.382, 0.941, 16.575], [10.188, 5.462, 18.804], [8.192, 8.544, 19.876], [8.574, 6.663, 19.297], [1.329, 1.922, 23.618], [6.236, 7.562, 18.898], [3.08, 4.584, 22.518], [10.074, 8.463, 23.986], [9.992, 9.442, 20.224], [2.834, 2.659, 16.279], [8.29, 2.581, 13.136], [4.999, 0.779, 14.789], [2.855, 5.222, 16.044], [9.009, 5.661, 15.501], [0.825, 7.401, 10.815], [1.17, 0.532, 14.646], [6.562, -0.123, 15.986], [4.816, 7.449, 15.99], [5.555, 2.182, 16.537], [8.61, 8.083, 15.388], [2.187, 7.698, 16.143], [2.83, 0.542, 17.71], [7.831, 5.495, 13.444], [10.219, 3.772, 15.129], [6.795, 8.335, 16.652], [3.999, 8.971, 12.394], [6.515, 3.871, 12.78], [10.266, 3.65, 12.878], [3.334, 2.166, 19.34]]}, "notes_on_the_results": {"known_limit": "Where our DFT code holds a lanthanide's 4f shell in the core, it uses pslibrary's PAW files with an added f projector. That projector was set by agreement with VASP, so a repeat in VASP isn't wholly independent. "}, "run_times": ["melt and quench of 2 cells with the learned potential PET-MAD, 64 runs (163 atoms): 3,008 to 5,317 s each on 4 vCPUs (AMD EPYC, Intel Xeon).", "r²SCAN relaxation in our DFT code, 128 runs (163 atoms): 132 to 800 s each on 16 vCPUs (AMD EPYC, Intel Xeon).", "HSE06 single point in our DFT code, 4 runs (163 atoms): 485 to 1,202 s each on 16 vCPUs (AMD EPYC, Intel Xeon)."]}